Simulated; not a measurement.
{"formula": "ScZr2Zn", "space_group": "P4mm", "property": "electric field gradients and quadrupole couplings", "method": {"name": "r²SCAN", "program": "dft", "known_error": "In our tests on 74 crystals, none a known magnet or with a U, 83 quadrupole couplings lay typically 10% from the measured ones, but small ones can be far off, and in four salts with nearly degenerate d orbitals Fe's Mössbauer splittings were mostly 1.6 to 3 times too large."}, "notes": ["The gradients are for atoms at rest. Vzz is the tensor's principal value of largest size. A coupling is the size of eQVzz/h, for the isotope's tabulated quadrupole moment Q (Stone, IAEA, INDC(NDS)-0833, 2021). A site's number counts its element's sites in the structure's order.", "The gradients are those of the magnetic state, whose order, uneven filling of the orbitals or slight distortion can give a site a gradient or an asymmetry that the structure's symmetry forbids. Where it makes a site's atoms differ, the largest is given. An NQR line leaves out the hyperfine field of that order, which would split it."], "caution": "Some of these results are doubtful; see the notes after them.", "values": {"sites": {"Sc": {"Vzz_1e21_V_per_m2": -0.35, "asymmetry": 0.0, "Vzz_axis": "along c", "isotope": "45Sc", "quadrupole_coupling_size_MHz": 1.86, "highest_NQR_line_MHz": 0.4}, "Zr1": {"Vzz_1e21_V_per_m2": 0.75, "asymmetry": 0.0, "isotope": "91Zr", "quadrupole_coupling_size_MHz": 3.2, "highest_NQR_line_MHz": 0.96}, "Zr2": {"Vzz_1e21_V_per_m2": -1.14, "asymmetry": 0.0, "isotope": "91Zr", "quadrupole_coupling_size_MHz": 4.87, "highest_NQR_line_MHz": 1.46}, "Zn": {"Vzz_1e21_V_per_m2": -1.11, "asymmetry": 0.0, "isotope": "67Zn", "quadrupole_coupling_size_MHz": 3.26, "highest_NQR_line_MHz": 0.979}}}, "structure": {"cell": {"a": 3.247, "c": 8.047}, "sites": [["Sc", "1a", 0, 0, 0], ["Zr", "1a", 0, 0, 0.4399], ["Zr", "1b", 0.5, 0.5, 0.7112], ["Zn", "1b", 0.5, 0.5, 0.2151]], "relaxed_in": "r²SCAN", "starting_structure": "a calculated one from the Alexandria database"}, "ground_state": {"method": "r²SCAN", "program": "dft", "energy_above_hull_meV_per_atom": 44, "magnetic_order": "ferromagnetic", "kind_of_order_is_decided_in_this_method": false}, "notes_on_the_results": {"notes": ["At Zr1, Zr2 and Zn, a coarser mesh of k-points may change the gradient by up to a quarter, or by 0.04 × 10²¹ V/m² where it is small.", "The remaining notes are on the crystal's structure and ground state.", "The magnetic order is undecided, since the lowest states are too close to rank with confidence. DFT often gives a metal weak moments that the real one lacks, so this one's may not be real."]}, "run_times": {"this_property": ["r²SCAN single point with electric field gradients, 2 runs (4 atoms, spin-polarised): 53 s (4,536 k-points) and 79 s (11,520 k-points) on 16 vCPUs."]}}